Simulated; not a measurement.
{"formula": "Ga4SnSb2Se", "space_group": "I-42m", "property": "relaxed structure and formation energy", "method": {"name": "r²SCAN+rVV10", "program": "dft", "known_error": "On compounds with a large volume per atom in our tests, it missed measured formation enthalpies by 0.06 eV per atom and volumes by 1.7% on average. Its competing phases and elements may have used one too. Put on one zero, their energies agreed within 0.13 meV per atom in nine of ten, but about one magnetic run in fifty ended in another state."}, "notes": ["A learned potential took the relaxation's first steps, and DFT finished it. No distortion of lower symmetry was looked for, except any that an order of spins or orbitals brings, so the crystal may be unstable against one.", "The values with spin–orbit coupling rest on a further run, with no atom moved. All the others leave it out.", "The hull is built from a list of measured and predicted phases of these elements, in the same method. Most of those were relaxed by a learned potential and then loosely by DFT, which in a few left the potential's cell as it was.", "Our list of phases has no other structure of this formula, so none was compared.", "Its two gaps alone don't show whether spin–orbit coupling has inverted the bands.", "With spin–orbit coupling a gap in r²SCAN+rVV10 is usually too narrow, unless the bands are inverted, so it needn't be nearer the real one than the gap without."], "caution": "Some of these results are doubtful; see the notes after them.", "structure": {"cell": {"a": 6.032, "c": 12.081}, "sites": [["Ga", "8i", 0.2473, 0.2473, 0.3778], ["Sn", "2a", 0, 0, 0], ["Sb", "4d", 0, 0.5, 0.25], ["Se", "2b", 0, 0, 0.5]], "relaxed_in": "r²SCAN+rVV10", "before_relaxation": {"source": "a calculated one from the Alexandria database", "space_group": "I-42m", "cell": {"a": 6.146, "c": 12.308}, "sites": [["Ga", "8i", 0.2476, 0.2476, 0.3777], ["Sn", "2a", 0, 0, 0], ["Sb", "4d", 0, 0.5, 0.25], ["Se", "2b", 0, 0, 0.5]]}}, "values": {"formation_energy_eV_per_atom": -0.226, "energy_above_hull_meV_per_atom": 47, "cohesive_energy_eV_per_atom": 3.21, "band_gap_eV": 0.35, "gap_is_direct": true, "least_direct_gap_eV": 0.35, "density_g_per_cm3": 5.44, "volume_Å3_per_atom": 27.47, "magnetic_order": "none", "formation_energy_with_spin_orbit_eV_per_atom": -0.225, "band_gap_with_spin_orbit_eV": 0.23, "least_direct_gap_with_spin_orbit_eV": 0.23, "dimensions_of_bonding": 3, "is_polar": false, "nearest_neighbours_Å": {"Ga–Se": 2.57, "Ga–Sn": 2.61, "Ga–Sb": 2.63}, "neighbours": {"Ga": "1 Se at 2.57 Å, 1 Sn at 2.61 Å and 2 Sb at 2.63 Å", "Sn": "4 Ga at 2.61 Å [tetrahedron]", "Sb": "4 Ga at 2.63 Å [tetrahedron]", "Se": "4 Ga at 2.57 Å [SeGa₄ tetrahedron]"}, "lowest_mixture_of_other_formulas": [{"formula": "GaSb", "space_group": "F-43m", "share_of_atoms": 0.5, "formation_energy_eV_per_atom": -0.206, "structure_is_from": "the Materials Project"}, {"formula": "GaSe", "space_group": "R3m", "share_of_atoms": 0.25, "formation_energy_eV_per_atom": -0.676, "structure_is_from": "the Materials Project"}, {"formula": "Ga", "share_of_atoms": 0.125}, {"formula": "Sn", "share_of_atoms": 0.125}], "energy_above_that_mixture_meV_per_atom": 47}, "notes_on_the_results": {"notes": ["With a gap as narrow as this crystal's, r²SCAN+rVV10 can put the wrong valley lowest, as it does in Ge.", "The formation energy is relative to α-Ga, grey Sn, rhombohedral Sb and trigonal Se.", "No moments survive from a start with parallel spins.", "The band gap is direct, at Γ.", "In r²SCAN+rVV10, a gap as narrow as this crystal's is often half the real one, or less."]}, "run_times": {"relaxation_and_ground_state": ["The learned potential PET-MAD, first guess at the structure, which DFT may not use (8 atoms): 17 s on 4 vCPUs (AMD EPYC).", "r²SCAN+rVV10 single point, 5 runs (8 atoms): from 5 s (75 k-points, light settings) to 13 s (75 k-points, spin-polarised) on 4 vCPUs (AMD EPYC), summing to 46 s.", "r²SCAN+rVV10 relaxation (8 atoms, 75 k-points, 5 steps): 14 s on 4 vCPUs (AMD EPYC).", "r²SCAN+rVV10 single point with band energies, 3 runs (8 atoms, 5×5×5 k-mesh): from 6 s (bands at 3 k-points) to 14 s (bands at 13 k-points) on 4 vCPUs (AMD EPYC), summing to 34 s.", "r²SCAN+rVV10+SOC single point with band energies, 2 runs (8 atoms, 75 k-points): 15 s (with a search for the band edges over many further k-points) and 20 s (bands at 9 k-points) on 16 vCPUs.", "Together these used 17 vCPU-minutes."]}}